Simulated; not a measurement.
{"formula": "ZnSiN2", "space_group": "Pna2_1", "property": "core-level shift in X-ray photoemission", "of": {"line": "Si 2p", "reference": "silicon, in space group 227"}, "method": {"name": "r²SCAN without spin–orbit coupling, with a core electron taken out of one atom in a supercell of 64 atoms, and the valence electrons relaxed (ΔSCF). Our own script subtracts the reference crystal's result", "program": "VASP 6.6.1, with our DFT code and pydefect 0.10.1 for a charged supercell's images", "known_error": "In our tests on 31 lines of mostly covalent crystals with a gap and no oxygen or halogen, it missed the measured shifts by 0.3 eV on average, usually too high, and by about 0.9 in diamond, AlN and ZnS, while in ionic oxides most shifts were about 1 eV too high."}, "notes": ["The hole leaves the supercell charged. The screening part includes a correction of +0.50 eV for its periodic images, with the electrons' permittivity of 4.7 to 4.9 that our DFT code gives in r²SCAN.", "Counted from the valence band's top, as the known error's measurements of such crystals are too, a shift tells as much of that top as of the atom's charge. Counted from the Fermi level, as most spectra are, the line would lie higher by up to that top's real distance from the conduction band. The top is r²SCAN's, whose error differs between kinds of state, so a small shift between two crystals with unlike tops may be the functional's.", "The reference is counted from its valence band's top, so the shift is higher than it would be from its Fermi level, by up to its gap. The reference's hole is corrected for its periodic images, and that is subtracted with it.", "A positive shift is a higher binding energy than the reference's. The initial-state part is from the level's depth in the ground state, and the screening part is positive where the hole is screened less well than in the reference. Satellites, vibrations and surfaces are left out.", "The level's depth is from the crystal's own cell, and the screening part from two runs of the supercell with the same settings, with the hole and without. There the hole's atom is a species of its own, and the others may have softer PAW files.", "The reference was calculated at its measured structure.", "The remaining notes are on the crystal's structure and ground state.", "The gap in r²SCAN is typically 20 to 30% too narrow, by our tests."], "values": {"binding_energy_from_the_valence_band_top_eV": 99.37, "binding_energy_shift_eV": 0.58, "initial_state_part_eV": -0.79, "screening_part_eV": 1.37, "counted_from": "the valence band's top", "reference_counted_from": "the valence band's top"}, "structure": {"cell": {"a": 5.235, "b": 6.254, "c": 5.022}, "sites": [["Zn", "4a", 0.0836, 0.1245, 0], ["Si", "4a", 0.0727, 0.6251, 0.001], ["N", "4a", 0.0555, 0.5988, 0.3469], ["N", "4a", 0.1077, 0.1519, 0.4055]], "relaxed_in": "r²SCAN", "starting_structure": "a calculated one from the Materials Project"}, "ground_state": {"method": "r²SCAN", "program": "our DFT code", "energy_above_hull_meV_per_atom": 0, "magnetic_order": "none"}, "run_times": {"this_property": ["Our DFT code, r²SCAN DFPT permittivity and Born charges with their ground state (16 atoms, 72 k-points, further k-points of its own for the field's response): 11 s on 16 vCPUs (AMD EPYC).", "Our DFT code, r²SCAN DFPT permittivity and Born charges with their ground state (2 atoms, 9×9×9 k-mesh, 9×9×9 k-mesh for the density and further k-points of its own for the field's response): 3 s on 4 vCPUs (AMD EPYC).", "pydefect, image-charge correction, 2 runs: 1 to 2 s each on 4 vCPUs (AMD EPYC).", "Its runs, timed or not, include those on its reference."]}}